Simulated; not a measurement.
{"material": "CoAl(110) on AlN(11−20) (wurtzite structure)", "family": "metal films on covalent crystals", "design": {"metal": "CoAl(110)", "substrate": "AlN(11-20)"}, "interface": "CoAl(110) on AlN(11−20) (wurtzite structure)", "metal_structure": "caesium chloride", "model": "A clean film on a clean face, at 0 K. It is strained to a common cell with at least six of its atoms to a layer, and never to a smaller one or a multiple of that, even where the two lattices match, so it usually meets the face at many different sites. The work of adhesion is the work to part them, or twice the metal's surface energy if that is less. The contact angle follows from it by the Young–Dupré equation.", "method": "r²SCAN+rVV10 with PAW at 450 eV, in the DFT code. The learned potential PET-MAD searched for the face's reconstruction and the film's placing, and DFT relaxed the lowest that it found, with the ceramic's lower half held and the film's outer layers rigid. There is no dipole correction. Each material's crystal and surface energy, and an insulator's band edges, were calculated once beforehand, and aren't among this design's timed runs.", "check_against_measurements": {"summary": "This method failed its check. The work of adhesion was compared with published wetting, mostly read at second hand. Nearly all is of liquid drops, whose works were divided by 0.78, the median ratio of the liquids' measured tensions to the calculated surface energies. On 27 pairs, changes were 0.65 J/m² off, where 0.45 was allowed and predicting none gives 0.61, and the values were 0.7 J/m² too high on average, perhaps because the measured faces were oxidised. Changes of metal on one crystal were 0.44 off, against 0.70, and changes of crystal 0.92, against 0.36. The angle was not scored, and the height and the barrier are unchecked. Only six of the listed crystals were compared, and no film of Sb, Bi or a compound.", "properties": {}}, "warnings": ["The film is perfectly ordered, and none of its elements is let gather at a face. Its contact angle is only formal."], "work_of_adhesion_J_per_m2": 2.0, "work_to_part_J_per_m2": 2.0, "work_to_part_before_sides_relax_J_per_m2": 2.85, "work_to_part_by_PET_MAD_J_per_m2": 1.63, "given_back_as_sides_relax_J_per_m2": {"film": 0.43, "ceramic": 0.43}, "contact_angle_degrees": 105, "metal_surface_energy_J_per_m2": 2.67, "ceramic_surface_energy_mean_of_both_faces_J_per_m2": 2.71, "first_layer_above_highest_ceramic_atom_angstrom": 1.91, "first_layer_to_nearest_ceramic_atom": {"Al–Al": {"least_angstrom": 2.51, "mean_angstrom": 2.66, "film_atoms": 7, "film_atoms_near_the_least": 7, "near_means_within_angstrom": 0.35}, "Al–N": {"least_angstrom": 1.95, "mean_angstrom": 2.45, "film_atoms": 7, "film_atoms_near_the_least": 4, "near_means_within_angstrom": 0.35}, "Co–Al": {"least_angstrom": 2.32, "mean_angstrom": 2.57, "film_atoms": 7, "film_atoms_near_the_least": 5, "near_means_within_angstrom": 0.35}, "Co–N": {"least_angstrom": 2.07, "mean_angstrom": 2.51, "film_atoms": 7, "film_atoms_near_the_least": 3, "near_means_within_angstrom": 0.35}}, "in_the_top_angstrom_of_a_cell_of_the_bare_face": "2 N and 2 Al", "area_angstrom2": 80.2, "film_principal_strains": [0.0635, -0.0409], "angle_as_laid_between_film_shortest_in_plane_bond_and_face_shortest_repeat_degrees": 0.0, "k_mesh": [5, 2, 1], "electron_barrier_with_HSE06_edges_eV": 2.67, "ceramic_HSE06_gap_on_its_mesh_eV": 5.63, "barrier_range_over_the_middle_atoms_eV": 0.3, "barrier_definition": "The bulk's HSE06 conduction edge, lined up on the electrostatic potential at the slab's middle atoms, less the slab's r²SCAN+rVV10 Fermi level. The range is the span of those atoms' line-ups. That span is between single sites of a thin, relaxed slab, and isn't the mean's error. In 173 test designs the innermost atoms alone moved the mean by at most about 0.25 eV.", "bulk_HSE06_and_r2SCAN_edges_seconds_on_16_CPUs": 20, "crystals": ["CoAl is indexed in Pm-3m, with a = 2.818 Å, as DFT relaxed it. It started from the Materials Project's entry mp-284, which PET-MAD relaxed first."], "structure_relaxed_by_PET_MAD": {"cell_angstrom": [[0.0, 4.973, 0.0], [-16.123, 0.0, 0.0], [0.0, 0.0, 26.771]], "elements": ["Al", "Al", "Al", "Al", "Al", "Al", "N", "N", "N", "N", "N", "N", "Al", "Al", "Al", "N", "N", "N", "Al", "Al", "Al", "N", "N", "N", "Al", "Al", "Al", "N", "N", "N", "Al", "Al", "Al", "N", "N", "N", "Al", "Al", "Al", "Al", "Al", "Al", "N", "N", "N", "N", "N", "N", "Al", "Al", "Al", "Al", "Al", "Al", "N", "N", "N", "N", "N", "N", "Al", "Al", "Al", "N", "N", "N", "Al", "Al", "Al", "N", "N", "N", "Al", "Al", "Al", "Al", "Al", "Al", "Al", "Co", "Co", "Co", "Co", "Co", "Co", "Co", "Al", "Al", "Al", "Al", "Al", "Al", "Al", "Co", "Co", "Co", "Co", "Co", "Co", "Co", "Al", "Al", "Al", "Al", "Al", "Al", "Al", "Co", "Co", "Co", "Co", "Co", "Co", "Co", "Al", "Al", "Al", "Al", "Al", "Al", "Al", "Co", "Co", "Co", "Co", "Co", "Co", "Co"], "positions_angstrom": [[-0.736, 4.888, 5.665], [-6.111, 4.888, 5.665], [-11.485, 4.888, 5.665], [-4.64, 2.401, 5.665], [-10.015, 2.401, 5.665], [-15.389, 2.401, 5.665], [-0.895, 3.124, 5.5], [-6.269, 3.124, 5.5], [-11.644, 3.124, 5.5], [-4.481, 0.638, 5.5], [-9.856, 0.638, 5.5], [-15.23, 0.638, 5.5], [-3.575, 0.017, 6.987], [-8.949, 0.017, 6.987], [-14.324, 0.017, 6.987], [-3.582, 3.092, 7.018], [-8.956, 3.092, 7.018], [-14.33, 3.092, 7.018], [-1.8, 2.504, 6.987], [-7.175, 2.504, 6.987], [-12.549, 2.504, 6.987], [-1.794, 0.606, 7.019], [-7.168, 0.606, 7.019], [-12.542, 0.606, 7.019], [-0.896, 0.004, 8.59], [-6.27, 0.004, 8.59], [-11.645, 0.004, 8.59], [-0.896, 3.078, 8.59], [-6.27, 3.078, 8.59], [-11.645, 3.078, 8.59], [-4.479, 2.49, 8.59], [-9.853, 2.49, 8.59], [-15.228, 2.49, 8.59], [-4.479, 0.592, 8.59], [-9.853, 0.592, 8.59], [-15.228, 0.592, 8.59], [-3.572, -0.003, 10.111], [-8.952, -0.012, 10.12], [-14.337, 0.019, 10.127], [-1.789, 2.497, 10.131], [-7.169, 2.461, 10.112], [-12.545, 2.493, 10.136], [-3.584, 3.074, 10.17], [-8.955, 3.06, 10.172], [-14.341, 3.095, 10.161], [-1.79, 0.6, 10.165], [-7.162, 0.569, 10.136], [-12.547, 0.598, 10.128], [-0.902, 0.038, 11.738], [-6.256, -0.057, 11.67], [-11.64, -0.012, 11.658], [-4.492, 2.466, 11.721], [-9.87, 2.458, 11.722], [-15.226, 2.543, 11.737], [-0.908, 3.118, 11.715], [-6.263, 3.038, 11.674], [-11.624, 3.08, 11.691], [-4.479, 0.58, 11.666], [-9.858, 0.569, 11.684], [-15.264, 0.651, 11.678], [-3.59, 4.962, 13.149], [-8.918, 4.879, 13.147], [-14.34, 5.06, 13.157], [-3.65, 3.098, 13.328], [-8.974, 2.997, 13.371], [-14.284, 3.158, 13.262], [-1.848, 2.525, 13.185], [-7.154, 2.318, 13.13], [-12.509, 2.508, 13.245], [-1.814, 0.636, 13.321], [-7.205, 0.505, 13.128], [-12.552, 0.63, 13.138], [-11.862, 5.231, 14.91], [-25.738, 6.83, 15.048], [-14.163, 3.685, 15.229], [-18.717, 5.906, 15.319], [-16.47, 7.354, 15.392], [-21.147, 4.675, 15.371], [-23.371, 8.239, 15.464], [-14.224, 6.227, 15.354], [-11.837, 7.771, 15.499], [-16.553, 4.841, 15.128], [-20.985, 7.118, 15.011], [-18.807, 3.361, 15.27], [-23.394, 5.746, 15.162], [-25.737, 4.286, 15.289], [-13.049, 7.047, 17.316], [-10.71, 3.542, 17.336], [-15.378, 5.627, 17.263], [-19.976, 7.782, 17.254], [-17.657, 4.228, 17.25], [-22.246, 6.407, 17.235], [-24.552, 4.986, 17.251], [-13.04, 4.591, 17.239], [-10.723, 5.989, 17.221], [-15.352, 8.153, 17.285], [-19.947, 5.305, 17.328], [-17.688, 6.728, 17.325], [-22.232, 3.926, 17.356], [-24.558, 7.427, 17.267], [-11.892, 5.307, 19.279], [-25.712, 6.728, 19.279], [-14.195, 3.886, 19.279], [-18.802, 6.018, 19.279], [-16.498, 7.438, 19.279], [-21.105, 4.597, 19.279], [-23.408, 8.149, 19.279], [-14.195, 6.373, 19.279], [-11.892, 7.794, 19.279], [-16.498, 4.952, 19.279], [-21.105, 7.083, 19.279], [-18.802, 3.531, 19.279], [-23.408, 5.662, 19.279], [-25.712, 4.242, 19.279], [-13.043, 7.083, 21.271], [-10.74, 3.531, 21.271], [-15.346, 5.662, 21.271], [-19.953, 7.794, 21.271], [-17.65, 4.242, 21.271], [-22.257, 6.373, 21.271], [-24.56, 4.952, 21.271], [-13.043, 4.597, 21.271], [-10.74, 6.018, 21.271], [-15.346, 8.149, 21.271], [-19.953, 5.307, 21.271], [-17.65, 6.728, 21.271], [-22.256, 3.886, 21.271], [-24.56, 7.438, 21.271]]}, "structure_relaxed_by_DFT": {"cell_angstrom": [[0.0, 4.973, 0.0], [-16.123, 0.0, 0.0], [0.0, 0.0, 26.771]], "elements": ["Al", "Al", "Al", "Al", "Al", "Al", "N", "N", "N", "N", "N", "N", "Al", "Al", "Al", "N", "N", "N", "Al", "Al", "Al", "N", "N", "N", "Al", "Al", "Al", "N", "N", "N", "Al", "Al", "Al", "N", "N", "N", "Al", "Al", "Al", "Al", "Al", "Al", "N", "N", "N", "N", "N", "N", "Al", "Al", "Al", "Al", "Al", "Al", "N", "N", "N", "N", "N", "N", "Al", "Al", "Al", "N", "N", "N", "Al", "Al", "Al", "N", "N", "N", "Al", "Al", "Al", "Al", "Al", "Al", "Al", "Co", "Co", "Co", "Co", "Co", "Co", "Co", "Al", "Al", "Al", "Al", "Al", "Al", "Al", "Co", "Co", "Co", "Co", "Co", "Co", "Co", "Al", "Al", "Al", "Al", "Al", "Al", "Al", "Co", "Co", "Co", "Co", "Co", "Co", "Co", "Al", "Al", "Al", "Al", "Al", "Al", "Al", "Co", "Co", "Co", "Co", "Co", "Co", "Co"], "positions_angstrom": [[-0.736, 4.888, 5.665], [-6.111, 4.888, 5.665], [-11.485, 4.888, 5.665], [-4.64, 2.401, 5.665], [-10.015, 2.401, 5.665], [-15.389, 2.401, 5.665], [-0.895, 3.124, 5.5], [-6.269, 3.124, 5.5], [-11.644, 3.124, 5.5], [-4.481, 0.638, 5.5], [-9.856, 0.638, 5.5], [-15.23, 0.638, 5.5], [-3.575, 0.017, 6.987], [-8.949, 0.017, 6.987], [-14.324, 0.017, 6.987], [-3.582, 3.092, 7.018], [-8.956, 3.092, 7.018], [-14.33, 3.092, 7.018], [-1.8, 2.504, 6.987], [-7.175, 2.504, 6.987], [-12.549, 2.504, 6.987], [-1.794, 0.606, 7.019], [-7.168, 0.606, 7.019], [-12.542, 0.606, 7.019], [-0.896, 0.004, 8.59], [-6.27, 0.004, 8.59], [-11.645, 0.004, 8.59], [-0.896, 3.078, 8.59], [-6.27, 3.078, 8.59], [-11.645, 3.078, 8.59], [-4.479, 2.49, 8.59], [-9.853, 2.49, 8.59], [-15.228, 2.49, 8.59], [-4.479, 0.592, 8.59], [-9.853, 0.592, 8.59], [-15.228, 0.592, 8.59], [-3.575, -0.003, 10.116], [-8.958, -0.013, 10.128], [-14.339, 0.023, 10.133], [-1.787, 2.498, 10.136], [-7.17, 2.461, 10.115], [-12.544, 2.498, 10.143], [-3.583, 3.073, 10.162], [-8.953, 3.06, 10.161], [-14.342, 3.1, 10.147], [-1.794, 0.6, 10.155], [-7.167, 0.57, 10.124], [-12.552, 0.602, 10.117], [-0.909, 0.042, 11.741], [-6.268, -0.056, 11.666], [-11.65, -0.003, 11.663], [-4.49, 2.466, 11.724], [-9.871, 2.459, 11.722], [-15.22, 2.555, 11.737], [-0.911, 3.123, 11.705], [-6.26, 3.037, 11.66], [-11.622, 3.091, 11.676], [-4.489, 0.581, 11.652], [-9.865, 0.57, 11.674], [-15.276, 0.664, 11.662], [-3.611, 4.956, 13.15], [-8.939, 4.888, 13.162], [-14.348, 5.085, 13.159], [-3.644, 3.093, 13.319], [-8.968, 2.991, 13.342], [-14.272, 3.197, 13.216], [-1.841, 2.526, 13.19], [-7.153, 2.326, 13.13], [-12.502, 2.53, 13.257], [-1.84, 0.642, 13.299], [-7.226, 0.513, 13.102], [-12.563, 0.658, 13.118], [-11.901, 5.267, 14.919], [-25.771, 6.849, 15.061], [-14.137, 3.667, 15.213], [-18.698, 5.892, 15.321], [-16.45, 7.354, 15.396], [-21.156, 4.729, 15.375], [-23.384, 8.25, 15.457], [-14.236, 6.219, 15.379], [-11.848, 7.782, 15.494], [-16.53, 4.843, 15.118], [-20.987, 7.158, 15.012], [-18.794, 3.361, 15.271], [-23.406, 5.752, 15.151], [-25.759, 4.31, 15.299], [-13.05, 7.042, 17.309], [-10.712, 3.548, 17.329], [-15.369, 5.624, 17.27], [-19.963, 7.787, 17.254], [-17.64, 4.22, 17.244], [-22.249, 6.408, 17.228], [-24.552, 4.985, 17.246], [-13.03, 4.586, 17.245], [-10.723, 5.998, 17.227], [-15.347, 8.156, 17.277], [-19.938, 5.311, 17.307], [-17.679, 6.721, 17.309], [-22.216, 3.917, 17.325], [-24.561, 7.425, 17.251], [-11.886, 5.305, 19.273], [-25.706, 6.725, 19.273], [-14.189, 3.884, 19.273], [-18.796, 6.015, 19.273], [-16.492, 7.436, 19.273], [-21.099, 4.594, 19.273], [-23.402, 8.146, 19.273], [-14.189, 6.37, 19.273], [-11.886, 7.791, 19.273], [-16.492, 4.95, 19.273], [-21.099, 7.081, 19.273], [-18.796, 3.529, 19.273], [-23.402, 5.66, 19.273], [-25.706, 4.239, 19.273], [-13.037, 7.081, 21.265], [-10.734, 3.529, 21.265], [-15.341, 5.66, 21.265], [-19.947, 7.791, 21.265], [-17.644, 4.239, 21.265], [-22.251, 6.37, 21.265], [-24.554, 4.95, 21.265], [-13.037, 4.594, 21.265], [-10.734, 6.015, 21.265], [-15.341, 8.146, 21.265], [-19.947, 5.305, 21.265], [-17.644, 6.725, 21.265], [-22.251, 3.884, 21.265], [-24.554, 7.436, 21.265]]}, "run_times": ["search of a film's placings with PET-MAD (128 atoms): 70 s on 16 vCPUs (AMD EPYC).", "r²SCAN+rVV10 relaxation of a slab, 5 runs (56 to 128 atoms): 30 to 346 s each on 16 vCPUs (AMD EPYC, Intel Xeon).", "r²SCAN+rVV10 levels of a slab (128 atoms): 64 s on 16 vCPUs (Intel Xeon)."]}